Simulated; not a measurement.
{"material": "amorphous SiO₂/largely crystalline HfO₂ with an oxide layer of 50% Ca and 50% Ga", "family": "dipole layers between amorphous silica and largely crystalline hafnia", "design": {"dopant": "Ca", "codopant": "Ga", "share": 50}, "added_cations_1e14_per_cm2": {"Ca": 3.63, "Ga": 3.63}, "method": "Learned potentials made this structure. NEP89 quenched the two films, and PET-MAD relaxed them, and then, with every mass set to 25 u, melted the middle of the stack at 5000 K, held it at 3200 K for 4.5 ps, cooled it to 1400 K in 9 ps and then to 100 K, and relaxed it. r²SCAN at 500 eV (PAW, Γ point, dipole correction) then relaxed it for up to 12 steps, towards 0.12 eV/Å. Atoms tagged 0 stayed where the potentials put them, and those tagged 2 moved as one body. The undoped stacks' and crystalline oxides' values were calculated beforehand in the DFT code, with the same PAW files. A threshold shift is the vacuum step of a blank, which is the same stack with a layer of HfO₂, less this stack's.", "check_against_measurements": "This method missed its check: for six elements, differences between mean shifts were 0.32 V off, where 0.25 was allowed and predicting no change gives 0.44. That supports a large change's direction, and not its size. The other quantities are unchecked. No measured shift was compared for Ca. No measured shift was compared for Ga.", "limits": "There is no silicon channel, gate metal or fixed charge, and the layer was put at the interface by hand. The potentials have no explicit long-range electrostatics. PET-MAD's energies favour large dipoles more than r²SCAN's do, so it probably exaggerates differences between layers. The slab's free faces can set its gap. The melt's height is fixed by an assumed volume for each oxide, which the added thickness mostly repeats.", "note": "This is one small glass. Its step scatters from glass to glass by 0.6 to 1.2 V, depending on the layer, so only the mean of many is a prediction. A state's shares are as the DFT code divides it among the atoms, and another division would give other shares.", "zero_of_the_shifts": "The blank only adds HfO₂ to HfO₂, which should shift nothing, yet its vacuum step lies 0.26 ± 0.05 V from that of the stack with no layer, for an unknown cause. So the zero of these shifts is unsure by about that much, and those from the blank were mostly more negative than the measured ones.", "threshold_shift_of_all_cells_V": {"mean": -0.454, "standard_error": 0.081, "cells": 127, "mean_from_the_stack_with_no_layer": -0.193}, "r2SCAN": {"vacuum_step_hafnia_less_silica_eV": -0.142, "slab_gap_eV": 3.779, "highest_filled_state_shares": {"Si": 0.0, "O": 0.95, "Hf": 0.04, "Ga": 0.0, "Ca": 0.0}, "lowest_empty_state_shares": {"Si": 0.11, "O": 0.62, "Hf": 0.03, "Ga": 0.05, "Ca": 0.18}, "threshold_shift_V": -1.775, "largest_force_left_eV_per_angstrom": 0.108, "dopants": {"Ca": {"effective_coordination_number": 5.01, "oxygen_bond_angstrom": 2.341, "share_of_its_oxygens_on_Si": 0.2, "share_of_its_oxygens_on_Hf": 0.75}, "Ga": {"effective_coordination_number": 3.85, "oxygen_bond_angstrom": 1.837, "share_of_its_oxygens_on_Si": 0.38, "share_of_its_oxygens_on_Hf": 0.46}}, "Si_O_Si_bridges": 45, "oxygens_on_one_Si": 6, "O_O_bonds": 0}, "structure_from_the_learned_potentials": {"cell_angstrom": [10.5, 10.5, 29.0], "elements": "Si Si O O Si O Si O O O O O Si O O O Si O O O O Si O O Si O O O O O Si O O O O O O Si O O Si O O O Si O O O O O O Si O Si O O O Si O Si Si O Si Si Si Si Si O Si O Si O O O O Hf O Hf O O Hf O O Hf Hf Hf O Hf Hf O Hf O O O O O O O O Hf Hf O O O Hf Hf O Hf O O O O O Hf O O Hf Hf O O O Hf O O O O O Hf O O O Hf Hf O O O O Hf Hf Hf O O O O Ga Ca O Ca O O O O O O Ga Ga Ga O O Ca O Ca", "tags": "111011001010100101001111001110011000111011100111001000000111101000000110222122221111121121111222212122212212221121122211112111211122212211212121111111111111111111", "positions_angstrom": [[9.708, 7.356, 13.213], [9.686, 4.696, 11.73], [9.733, 7.507, 10.177], [8.092, 8.083, 7.964], [0.201, 2.919, 9.325], [6.604, 7.372, 15.124], [3.524, 4.917, 7.99], [3.116, 3.634, 7.045], [1.487, 9.191, 10.179], [4.098, 6.416, 5.498], [4.149, 3.06, 11.544], [0.769, 2.7, 6.069], [0.006, 8.809, 10.79], [2.774, 8.664, 6.468], [2.64, 6.227, 7.631], [7.76, 1.531, 9.819], [5.498, 5.743, 6.13], [0.051, 4.225, 10.376], [1.29, 6.825, 5.542], [4.812, 10.078, 6.062], [4.002, 8.388, 10.559], [4.432, 4.477, 10.784], [0.041, 8.53, 12.394], [3.31, 0.522, 10.856], [6.309, 0.128, 6.256], [5.06, 5.32, 7.637], [5.48, 8.031, 12.749], [4.28, 5.874, 11.654], [3.386, 4.582, 9.551], [6.863, 2.955, 7.699], [2.055, 2.389, 7.025], [5.171, 1.884, 9.485], [5.005, 0.45, 16.178], [10.346, 6.828, 7.883], [1.585, 2.335, 8.583], [8.13, 5.674, 8.977], [0.55, 1.564, 13.533], [8.959, 0.944, 10.682], [5.678, 0.792, 11.817], [6.619, 6.899, 6.074], [9.562, 2.028, 13.381], [10.298, 1.754, 10.364], [6.339, 6.965, 10.491], [3.594, 10.123, 8.497], [2.75, 7.057, 6.237], [8.15, 5.064, 11.398], [5.962, 4.427, 10.217], [8.095, 7.447, 12.9], [6.418, 1.572, 5.497], [9.166, 7.465, 5.642], [8.562, 1.173, 12.292], [3.431, 10.082, 6.891], [10.021, 4.987, 6.132], [7.791, 7.989, 6.357], [2.642, 0.963, 6.527], [6.151, 4.342, 5.523], [6.517, 0.387, 7.841], [4.996, 7.354, 11.355], [9.362, 9.922, 10.469], [3.081, 9.65, 10.007], [4.566, 1.561, 10.967], [9.66, 3.036, 8.052], [7.124, 5.545, 10.257], [9.029, 7.041, 8.803], [10.364, 6.546, 6.272], [6.956, 3.012, 6.066], [6.589, 1.735, 8.727], [8.534, 3.008, 5.67], [9.867, 3.431, 6.477], [9.498, 3.543, 12.855], [6.811, 8.097, 13.724], [7.341, 9.453, 5.804], [6.062, 7.386, 23.497], [8.455, 9.135, 21.49], [3.255, 0.385, 23.444], [5.614, 4.121, 17.736], [5.733, 2.136, 21.686], [9.872, 0.382, 21.975], [6.062, 0.386, 23.497], [3.205, 9.136, 21.488], [0.4, 7.418, 18.274], [1.006, 3.556, 16.055], [4.351, 4.062, 19.782], [3.206, 2.066, 19.303], [0.33, 4.009, 17.964], [7.206, 9.135, 23.074], [1.806, 7.346, 19.713], [8.308, 2.047, 19.278], [4.62, 7.386, 21.97], [4.425, 3.675, 16.068], [2.962, 9.13, 19.432], [1.898, 3.781, 19.192], [7.076, 7.413, 19.746], [5.733, 5.635, 21.685], [3.204, 2.136, 21.488], [0.813, 0.382, 23.5], [3.204, 5.639, 21.488], [6.878, 9.045, 17.801], [8.503, 3.886, 23.449], [8.186, 5.594, 19.378], [1.958, 5.632, 23.075], [6.062, 3.886, 23.499], [0.483, 9.134, 21.687], [4.375, 0.28, 19.782], [7.207, 5.635, 23.075], [1.958, 2.133, 23.075], [9.544, 5.711, 17.765], [7.207, 2.134, 23.076], [0.812, 3.883, 23.503], [3.253, 3.885, 23.443], [6.833, 5.909, 17.793], [4.348, 7.356, 19.847], [8.454, 2.136, 21.491], [5.648, 7.471, 18.278], [4.293, 9.042, 17.852], [3.254, 7.386, 23.446], [9.87, 7.383, 21.975], [4.621, 3.886, 21.971], [7.449, 1.343, 17.37], [9.622, 3.994, 19.792], [7.155, 3.768, 19.182], [2.996, 5.608, 19.353], [0.482, 5.633, 21.688], [1.588, 5.815, 17.662], [2.279, 1.454, 17.621], [9.606, 7.36, 19.824], [0.482, 2.134, 21.69], [5.689, 0.276, 18.051], [4.951, 2.212, 18.225], [1.84, 0.324, 19.751], [0.814, 7.383, 23.5], [1.959, 9.132, 23.074], [9.87, 3.883, 21.976], [0.554, 0.301, 16.062], [8.503, 7.386, 23.45], [8.504, 0.384, 23.448], [7.111, 0.4, 19.643], [8.225, 9.161, 19.384], [4.622, 0.387, 21.972], [0.547, 0.374, 18.155], [5.732, 9.136, 21.684], [9.628, 0.335, 19.787], [8.454, 5.637, 21.49], [7.161, 3.96, 16.313], [7.428, 2.282, 15.789], [9.113, 9.699, 15.59], [9.942, 2.168, 17.982], [8.12, 5.953, 15.846], [6.181, 2.05, 14.372], [2.938, 1.416, 14.719], [10.303, 5.942, 12.584], [8.801, 1.665, 14.764], [9.841, 7.517, 14.813], [1.641, 9.02, 17.803], [6.747, 0.744, 13.222], [4.521, 2.009, 15.319], [1.242, 1.856, 15.256], [4.278, 5.802, 17.722], [9.611, 9.076, 17.816], [2.763, 5.035, 15.877], [7.251, 9.678, 13.975], [2.946, 10.051, 16.091]]}, "structure_after_r2SCAN": {"cell_angstrom": [10.5, 10.5, 29.0], "elements": "Si Si O O Si O Si O O O O O Si O O O Si O O O O Si O O Si O O O O O Si O O O O O O Si O O Si O O O Si O O O O O O Si O Si O O O Si O Si Si O Si Si Si Si Si O Si O Si O O O O Hf O Hf O O Hf O O Hf Hf Hf O Hf Hf O Hf O O O O O O O O Hf Hf O O O Hf Hf O Hf O O O O O Hf O O Hf Hf O O O Hf O O O O O Hf O O O Hf Hf O O O O Hf Hf Hf O O O O Ga Ca O Ca O O O O O O Ga Ga Ga O O Ca O Ca", "tags": "111011001010100101001111001110011000111011100111001000000111101000000110222122221111121121111222212122212212221121122211112111211122212211212121111111111111111111", "positions_angstrom": [[9.858, 7.367, 13.128], [9.808, 4.703, 11.659], [9.748, 7.495, 10.165], [8.092, 8.083, 7.964], [0.234, 2.962, 9.294], [6.747, 7.34, 15.199], [3.524, 4.917, 7.99], [3.116, 3.634, 7.045], [1.581, 9.123, 10.134], [4.098, 6.416, 5.498], [4.216, 3.044, 11.568], [0.769, 2.7, 6.069], [0.07, 8.81, 10.683], [2.774, 8.664, 6.468], [2.64, 6.227, 7.631], [7.801, 1.514, 9.772], [5.498, 5.743, 6.13], [0.142, 4.296, 10.274], [1.29, 6.825, 5.542], [4.812, 10.078, 6.062], [4.113, 8.396, 10.6], [4.485, 4.448, 10.782], [0.047, 8.607, 12.289], [3.364, 0.496, 10.876], [6.309, 0.128, 6.256], [5.06, 5.32, 7.637], [5.596, 7.926, 12.818], [4.34, 5.858, 11.642], [3.431, 4.564, 9.552], [6.863, 2.955, 7.699], [2.055, 2.389, 7.025], [5.194, 1.882, 9.512], [5.622, 0.458, 15.762], [10.346, 6.828, 7.883], [1.585, 2.335, 8.583], [8.13, 5.674, 8.977], [0.977, 1.593, 13.094], [9.052, 0.92, 10.546], [5.762, 0.712, 11.786], [6.619, 6.899, 6.074], [9.946, 1.951, 13.126], [10.348, 1.811, 10.332], [6.429, 6.949, 10.538], [3.594, 10.123, 8.497], [2.75, 7.057, 6.237], [8.246, 5.028, 11.389], [6.018, 4.41, 10.231], [8.215, 7.272, 12.992], [6.418, 1.572, 5.497], [9.166, 7.465, 5.642], [8.793, 1.066, 12.17], [3.431, 10.082, 6.891], [10.021, 4.987, 6.132], [7.791, 7.989, 6.357], [2.642, 0.963, 6.527], [6.151, 4.342, 5.523], [6.517, 0.387, 7.841], [5.084, 7.331, 11.391], [9.494, 9.931, 10.2], [3.159, 9.632, 10.022], [4.625, 1.528, 11.014], [9.66, 3.036, 8.052], [7.185, 5.518, 10.289], [9.029, 7.041, 8.803], [10.364, 6.546, 6.272], [6.956, 3.012, 6.066], [6.589, 1.735, 8.727], [8.534, 3.008, 5.67], [9.867, 3.431, 6.477], [9.712, 3.496, 12.724], [6.96, 8.031, 13.773], [7.341, 9.453, 5.804], [6.776, 7.349, 23.073], [9.168, 9.098, 21.066], [3.968, 0.348, 23.02], [6.228, 4.099, 17.417], [6.447, 2.099, 21.262], [10.585, 0.345, 21.551], [6.776, 0.35, 23.073], [3.919, 9.1, 21.064], [1.071, 7.393, 17.858], [1.627, 3.517, 15.628], [5.054, 4.058, 19.344], [3.875, 2.016, 18.882], [0.988, 3.98, 17.554], [7.92, 9.098, 22.65], [2.488, 7.318, 19.29], [8.99, 2.002, 18.887], [5.334, 7.349, 21.546], [5.006, 3.661, 15.767], [3.662, 9.09, 19.013], [2.604, 3.739, 18.73], [7.756, 7.419, 19.262], [6.447, 5.598, 21.261], [3.918, 2.1, 21.064], [1.526, 0.346, 23.076], [3.918, 5.602, 21.064], [7.609, 9.057, 17.319], [9.216, 3.85, 23.025], [8.867, 5.561, 18.982], [2.672, 5.596, 22.651], [6.776, 3.85, 23.075], [1.197, 9.098, 21.263], [5.067, 0.23, 19.368], [7.921, 5.598, 22.651], [2.671, 2.097, 22.651], [10.179, 5.67, 17.338], [7.921, 2.098, 22.652], [1.526, 3.847, 23.079], [3.967, 3.849, 23.019], [7.471, 5.825, 17.461], [5.054, 7.338, 19.388], [9.168, 2.1, 21.067], [6.332, 7.464, 17.739], [4.974, 9.044, 17.414], [3.968, 7.349, 23.022], [10.584, 7.346, 21.551], [5.335, 3.85, 21.547], [8.128, 1.258, 16.981], [10.328, 3.972, 19.374], [7.85, 3.712, 18.802], [3.678, 5.603, 18.935], [1.196, 5.597, 21.264], [2.23, 5.783, 17.25], [3.004, 1.372, 17.192], [10.294, 7.312, 19.41], [1.196, 2.097, 21.266], [6.353, 0.236, 17.647], [5.646, 2.159, 17.847], [2.53, 0.297, 19.345], [1.528, 7.347, 23.076], [2.673, 9.096, 22.65], [10.584, 3.846, 21.552], [1.168, 0.275, 15.657], [9.217, 7.349, 23.026], [9.217, 0.347, 23.024], [7.781, 0.354, 19.251], [8.895, 9.133, 18.988], [5.336, 0.35, 21.548], [1.227, 0.341, 17.76], [6.446, 9.1, 21.26], [10.32, 0.316, 19.39], [9.168, 5.601, 21.066], [7.747, 3.925, 15.957], [7.954, 2.254, 15.459], [9.502, 9.792, 15.47], [10.623, 2.13, 17.584], [8.613, 5.902, 15.533], [6.704, 2.133, 14.041], [3.501, 1.424, 14.267], [10.443, 5.969, 12.464], [9.355, 1.531, 14.557], [10.133, 7.558, 14.687], [2.328, 8.984, 17.384], [7.0, 0.649, 13.064], [5.034, 2.027, 15.006], [1.783, 1.822, 14.8], [4.913, 5.798, 17.296], [10.314, 9.084, 17.467], [3.4, 5.026, 15.5], [7.479, 9.584, 13.84], [3.552, 10.052, 15.703]]}, "run_times": ["melt and quench of 2 cells with the learned potential PET-MAD, 64 runs (162 atoms): 1,924 to 5,153 s each on 4 vCPUs (AMD EPYC, Intel Xeon).", "r²SCAN relaxation, 127 runs (162 atoms): 104 to 951 s each on 16 vCPUs (AMD EPYC, Intel Xeon).", "HSE06 single point, 4 runs (162 atoms): 453 to 1,264 s each on 16 vCPUs (AMD EPYC, Intel Xeon)."]}